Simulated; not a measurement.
{"subject": "A step of wet etching: the Si–Si bond of SiH(SiH₃)₂–SiH₃, attacked in water by water, with 6 further water molecules", "context": "The cluster is a free molecule that stands for one site of silicon, with no lattice to hold it. The etchant is met in rinses and every aqueous bath. Clusters and etchants are crossed systematically, so this needn't be a workable etch, and one step's rate isn't a film's etch rate.", "cluster_smiles": "[SiH3][SiH:1]([SiH3])[SiH3:2]", "etchant_smiles": "[OH2:3]", "numbered_atoms": "1 is the centre, 2 leaves it, and 3 or an atom like it attacks. Protons on N, O, S and halogens are free to move, so the names are of the starting forms.", "total_charge": 0, "method": {"search": "A learned potential (OrbMol-v2), with a correction for the solvent that we fitted to DFT, searched at random for the complexes, intermediates and saddles, with protons passing directly or by way of the other molecules. It kept only paths on which the named etchant breaks the named bond, though a water may bind the centre too, and which leave the cluster's other bonds whole. So an attack by another of the molecules, on another bond or on a capping group may be faster. Most of that search ran on a quicker network that we taught to copy the potential, which then refined the lowest. All structures are closed shells, so no path by way of radicals, or of the solid's own electrons and holes, was searched.", "structures_and_vibrations": "B3LYP-D4 in PySCF, in a C-PCM continuum of water with SMD's radii (but at least 2 Å for metals), then converged the lowest candidates, followed each saddle downhill to both its ends by relaxations in short steps, and gave the vibrations, by differences of its forces. Its basis is def2-SVP on H to F, and def2-TZVP on heavier atoms without the main groups' f functions, with diffuse functions on N, chalcogens and halogens. Every structure, vibration and energy here is from DFT or beyond. ", "energies": "Final energies are single points by PySCF, in the def2-TZVPD basis with density fitting, in SMD's continuum of water at 25 °C, with SMD18's radii for Br and I and at least 2 Å for each metal. Elements past Kr have def2's scalar-relativistic core potentials, and there is no other relativity, no spin–orbit coupling and no counterpoise correction. The second continuum is C-PCM, with 1.2 times the van der Waals radii (1.32 Å for H, and at least 2.4 Å for metals) and no surface tensions. The values in a vacuum are on the same structures. There most ions with two or more negative charges don't bind their last electrons, which only the basis holds in. CCSD(T) is a composite estimate of its basis limit in a vacuum, with ωB97M-V's solvation energy added: Hartree–Fock in quadruple zeta, MP2's correlation extrapolated from triple and quadruple zeta (both by PySCF), and Psi4's DLPNO-CCSD(T) less its local MP2 in triple zeta, with its normal cut-offs, but for a tight one on pairs and looser ones on triples. The bases are jun-cc-pV(n+d)Z for H, B to F and Al to Cl, cc-pwCVnZ for the d block, and aug-cc-pwCVnZ less its highest diffuse shell for the heavier p block, with core potentials from Cu on. The d block's outer cores and the heavier p block's d shells are correlated, and other cores are frozen. On 14 small reactions of ours, the local approximation was 0.014 eV (0.6% of their mean size) from canonical CCSD(T) on average, and at most 0.04 eV (3%), and bound every complex a little too weakly.", "charges_and_bond_orders": "Charges, Wiberg's bond orders (both in intrinsic atomic orbitals) and frontier levels are ωB97M-V's in SMD. Atoms are numbered by their lines in that point's own structure, and angles are in degrees.", "free_energies": "A free energy adds to each method's energy the zero-point and thermal terms of a rigid rotor and harmonic oscillator, with Grimme's free-rotor entropy for soft modes, at 1 mol/L. Each state is the lowest arrangement that was found for it, with no symmetry number or entropy of conformers, so values are for one bond. Changes of conformer and of hydrogen bonds, the moves of protons away from an intermediate's centre or within the reactants' and products' complexes, and a metal's uptake of water are all taken to be fast.", "barriers_and_rates": "The barrier is the largest rise in free energy along the path, from the separate reactants, their complex, or any intermediate that is reached before that rise's top. B3LYP-D4, with estimated thermal terms, judges which minima off the path are so reached. But where such a minimum seemed deep enough to raise the barrier, and its way in lay within about 30 kJ/mol of that top, ωB97M-V at 25 °C settles it for all methods. Every method's barrier is along the path that is lowest by ωB97M-V, which needn't be its own lowest. Rates are Eyring's, with no tunnelling or recrossing. The continuum is that of pure water at 25 °C at every temperature, which is a rough stand-in for a hot or concentrated bath, and its own entropy is counted in the energy. Bringing molecules together costs a gas's entropy here, so a barrier from the separate reactants probably grows too fast with temperature, by roughly 15 kJ/mol in 100 K, and these rates give no reliable activation energy."}, "known_errors": "These calculations missed their check against measurements, in every method. On 31 measured rates of molecules in water, ωB97M-V's barriers are 13 kJ/mol (17%) off on average, which is over a hundredfold in rate. It orders 49 of 53 clearly different pairs of molecules' rates rightly, but its differences are about as far off as the measured ones are large. Against 19 etch rates of Si, Ge and their compounds, each taken as one site's barrier, it's 27 kJ/mol (30%) off, and orders only 16 of 21 clear pairs rightly, so it doesn't predict selectivities. Its 22 activation energies are 30 kJ/mol (51%) too low on average. No molecule tested an oxidation, fluoride's attack on Si, or any bond of Si or Ge but Si–O, and nothing tested HfO₂, ZrO₂, a low-k film or any III–V compound but AlN. For Si–Si and Si–H bonds, ωB97M-V's barriers are 4 kJ/mol (5%) off on average against five etch rates of silicon, in baths with no oxidant. In our own tests, three new searches in place of the one, with an earlier and less thorough way of following them up, moved 102 barriers by 4 kJ/mol (6%) on average, 13 of them by over 10, and by at most 26. Converging and vibrating the structures again in a triple-zeta basis on every atom moved 21 smaller cases' barriers by 1.2 kJ/mol (1.4%) on average, and by at most 4. The forces leave out the grid's response. Adding it, on a finer grid, moved 34 structures' free energies by 0.3 kJ/mol on average (0.4% of a typical barrier), and by at most 3.", "separate_reactants": {"about": "The zero of every level is the cluster alone at 1 mol/L, and the etchant together with its waters at 7.9 mol/L, which is pure water's 55.3 shared among such clusters, each in the continuum.", "cluster": {"centre": "Si2", "centre's_charge": -0.0, "centre's_neighbours": [{"atoms": "Si2–Si4", "group": "SiH₃, which leaves", "length_ang": 2.346, "bond_order": 1.0, "charge": 0.41}, {"atoms": "Si2–Si1", "group": "SiH₃", "length_ang": 2.346, "bond_order": 1.0, "charge": 0.41, "angle_from_the_leaving_atom": 110}, {"atoms": "Si2–Si3", "group": "SiH₃", "length_ang": 2.346, "bond_order": 1.0, "charge": 0.41, "angle_from_the_leaving_atom": 110}, {"atoms": "Si2–H8", "group": "H", "length_ang": 1.491, "bond_order": 0.96, "charge": -0.09, "angle_from_the_leaving_atom": 109}], "highest_filled_eV": -9.767, "lowest_empty_eV": 1.078}, "etchant_with_its_waters": {"molecules": "7 H₂O", "highest_filled_eV": -11.264}}, "mechanism": "associative: the centre takes a new group, and the bond breaks afterwards", "lowest_path_found": [{"point": "the reactants' complex", "molecules": "Si₄H₁₀ + 7 H₂O", "free_energy_at_25_C_kJ_per_mol": {"ωB97M-V": 20.8, "PBE0-D3(BJ)": 19.1, "r²SCAN-D4": 22.4, "LC-ωPBE-D3(BJ)": 16.3, "ωB97M-V in C-PCM": 29.7}, "energy_without_thermal_terms_by_ωB97M-V_kJ_per_mol": -24.9, "centre": "Si2", "centre's_charge": -0.01, "centre's_neighbours": [{"atoms": "Si2–Si4", "group": "SiH₃, which leaves", "length_ang": 2.346, "bond_order": 1.0, "charge": 0.41}, {"atoms": "Si2–Si1", "group": "SiH₃", "length_ang": 2.345, "bond_order": 1.0, "charge": 0.4, "angle_from_the_leaving_atom": 109}, {"atoms": "Si2–Si3", "group": "SiH₃", "length_ang": 2.345, "bond_order": 1.0, "charge": 0.41, "angle_from_the_leaving_atom": 109}, {"atoms": "Si2–H15", "group": "H", "length_ang": 1.484, "bond_order": 0.96, "charge": -0.09, "angle_from_the_leaving_atom": 110}], "imaginary_modes_counted_as_real_per_cm": ["16i"]}, {"point": "saddle 1", "what": "Between the two ends of its descents, Si2–O6 forms, H22 moves from O6 to O5 and H32 moves from O5 to O9.", "unstable_mode_per_cm": "560i", "that_mode_mostly_changes": ["O5–H32", "O9–H32"], "free_energy_at_25_C_kJ_per_mol": {"ωB97M-V": 108.0, "PBE0-D3(BJ)": 99.3, "r²SCAN-D4": 95.7, "LC-ωPBE-D3(BJ)": 105.0, "ωB97M-V in C-PCM": 117.8}, "energy_without_thermal_terms_by_ωB97M-V_kJ_per_mol": 61.5, "note": "By ωB97M-V, with the thermal terms, it lies under a neighbouring minimum, and so is no barrier from that side.", "centre": "Si2", "centre's_charge": 0.23, "centre's_neighbours": [{"atoms": "Si2–Si4", "group": "SiH₃, which leaves", "length_ang": 2.343, "bond_order": 0.97, "charge": 0.37}, {"atoms": "Si2–Si1", "group": "SiH₃", "length_ang": 2.341, "bond_order": 0.97, "charge": 0.36, "angle_from_the_leaving_atom": 120}, {"atoms": "Si2–Si3", "group": "SiH₃", "length_ang": 2.342, "bond_order": 0.97, "charge": 0.36, "angle_from_the_leaving_atom": 119}, {"atoms": "Si2–O6", "group": "OH", "length_ang": 1.949, "bond_order": 0.32, "charge": -0.87, "hydrogen_bonds_accepted": 2, "angle_from_the_leaving_atom": 95}, {"atoms": "Si2–H15", "group": "H", "length_ang": 1.602, "bond_order": 0.7, "charge": -0.28, "angle_from_the_leaving_atom": 86}], "other_changing_bonds": [{"atoms": "O5–H22", "length_ang": 1.026, "bond_order": 0.66}, {"atoms": "O5–H32", "length_ang": 1.244, "bond_order": 0.39}, {"atoms": "O6–H22", "length_ang": 1.55, "bond_order": 0.19}, {"atoms": "O9–H32", "length_ang": 1.178, "bond_order": 0.45}]}, {"point": "intermediate 1", "what": "an adduct", "molecules": "Si₄H₁₁O⁻ + H₃O⁺ + 5 H₂O", "free_energy_at_25_C_kJ_per_mol": {"ωB97M-V": 109.7, "PBE0-D3(BJ)": 99.0, "r²SCAN-D4": 97.7, "LC-ωPBE-D3(BJ)": 110.6, "ωB97M-V in C-PCM": 116.4}, "energy_without_thermal_terms_by_ωB97M-V_kJ_per_mol": 56.9, "centre": "Si2", "centre's_charge": 0.36, "centre's_neighbours": [{"atoms": "Si2–Si4", "group": "SiH₃, which leaves", "length_ang": 2.342, "bond_order": 0.96, "charge": 0.34}, {"atoms": "Si2–Si1", "group": "SiH₃", "length_ang": 2.534, "bond_order": 0.73, "charge": 0.14, "angle_from_the_leaving_atom": 88}, {"atoms": "Si2–Si3", "group": "SiH₃", "length_ang": 2.342, "bond_order": 0.96, "charge": 0.34, "angle_from_the_leaving_atom": 117}, {"atoms": "Si2–O6", "group": "OH", "length_ang": 1.9, "bond_order": 0.36, "charge": -0.86, "hydrogen_bonds_accepted": 2, "angle_from_the_leaving_atom": 96}, {"atoms": "Si2–H15", "group": "H", "length_ang": 1.492, "bond_order": 0.88, "charge": -0.16, "angle_from_the_leaving_atom": 122}]}, {"point": "saddle 2", "what": "Between the two ends of its descents, Si2–Si4 breaks and H24 moves from O6 to Si4.", "unstable_mode_per_cm": "73i", "that_mode_mostly_changes": ["Si2–Si4"], "free_energy_at_25_C_kJ_per_mol": {"ωB97M-V": 140.2, "PBE0-D3(BJ)": 131.9, "r²SCAN-D4": 133.5, "LC-ωPBE-D3(BJ)": 149.5, "ωB97M-V in C-PCM": 149.9}, "energy_without_thermal_terms_by_ωB97M-V_kJ_per_mol": 87.3, "centre": "Si2", "centre's_charge": 0.58, "centre's_neighbours": [{"atoms": "Si2–Si4", "group": "SiH₃, which leaves", "length_ang": 3.13, "bond_order": 0.25, "charge": -0.19}, {"atoms": "Si2–Si1", "group": "SiH₃", "length_ang": 2.335, "bond_order": 0.97, "charge": 0.35, "angle_from_the_leaving_atom": 78}, {"atoms": "Si2–Si3", "group": "SiH₃", "length_ang": 2.336, "bond_order": 0.97, "charge": 0.36, "angle_from_the_leaving_atom": 79}, {"atoms": "Si2–O6", "group": "OH", "length_ang": 1.714, "bond_order": 0.65, "charge": -0.83, "hydrogen_bonds_accepted": 2, "angle_from_the_leaving_atom": 79}, {"atoms": "Si2–H15", "group": "H", "length_ang": 1.513, "bond_order": 0.81, "charge": -0.21, "angle_from_the_leaving_atom": 173}]}, {"point": "the products' complex", "molecules": "Si₃H₈O + SiH₄ + 6 H₂O", "free_energy_at_25_C_kJ_per_mol": {"ωB97M-V": -29.4, "PBE0-D3(BJ)": -13.3, "r²SCAN-D4": -22.0, "LC-ωPBE-D3(BJ)": -21.3, "ωB97M-V in C-PCM": -27.9}, "energy_without_thermal_terms_by_ωB97M-V_kJ_per_mol": -68.6, "centre": "Si2", "centre's_charge": 0.68, "centre's_neighbours": [{"atoms": "Si2–Si4", "group": "SiH₄, which leaves", "length_ang": 4.138, "bond_order": 0, "charge": 0.57}, {"atoms": "Si2–Si1", "group": "SiH₃", "length_ang": 2.355, "bond_order": 0.96, "charge": 0.35}, {"atoms": "Si2–Si3", "group": "SiH₃", "length_ang": 2.356, "bond_order": 0.96, "charge": 0.35}, {"atoms": "Si2–O6", "group": "OH", "length_ang": 1.664, "bond_order": 0.74, "charge": -0.88, "hydrogen_bonds_accepted": 1}, {"atoms": "Si2–H15", "group": "H", "length_ang": 1.487, "bond_order": 0.93, "charge": -0.14}]}], "barrier": {"at_25_C_kJ_per_mol": {"ωB97M-V": 140.2, "PBE0-D3(BJ)": 131.9, "r²SCAN-D4": 133.5, "LC-ωPBE-D3(BJ)": 149.5, "ωB97M-V in C-PCM": 149.9}, "range_over_the_methods_kJ_per_mol": 18.0, "that_range_as_percent_of_ωB97M-V's_barrier": 13, "by_ωB97M-V_it_runs": "from the separate reactants to saddle 2", "its_parts_by_ωB97M-V_kJ_per_mol": {"energy_in_a_vacuum": 138.3, "the_continuum": -51.0, "zero_point_energy": 2.3, "thermal_enthalpy": -2.4, "minus_T_times_entropy": 52.9}, "the_same_rise_by_the_structures'_B3LYP-D4_kJ_per_mol": 148.1}, "rates": [{"celsius": 25, "barrier_by_ωB97M-V_kJ_per_mol": 140.2, "log10_of_the_rate_per_second_in_pure_water": {"ωB97M-V": -11.8, "PBE0-D3(BJ)": -10.3, "r²SCAN-D4": -10.6, "LC-ωPBE-D3(BJ)": -13.4, "ωB97M-V in C-PCM": -13.5}}, {"celsius": 80, "barrier_by_ωB97M-V_kJ_per_mol": 150.4, "log10_of_the_rate_per_second_in_pure_water": {"ωB97M-V": -9.4, "PBE0-D3(BJ)": -8.1, "r²SCAN-D4": -8.4, "LC-ωPBE-D3(BJ)": -10.8, "ωB97M-V in C-PCM": -10.8}}, {"celsius": 160, "barrier_by_ωB97M-V_kJ_per_mol": 165.4, "log10_of_the_rate_per_second_in_pure_water": {"ωB97M-V": -7.0, "PBE0-D3(BJ)": -6.0, "r²SCAN-D4": -6.2, "LC-ωPBE-D3(BJ)": -8.1, "ωB97M-V in C-PCM": -8.2}}], "another_path": {"mechanism": "associative: the centre takes a new group, and the bond breaks afterwards", "points": ["the reactants' complex", "saddle 1", "intermediate 1", {"point": "saddle 3", "what": "Between the two ends of its descents, Si2–Si4 breaks.", "unstable_mode_per_cm": "71i", "that_mode_mostly_changes": ["Si2–Si4"], "free_energy_at_25_C_kJ_per_mol": {"ωB97M-V": 140.3, "PBE0-D3(BJ)": 132.5, "r²SCAN-D4": 131.1, "LC-ωPBE-D3(BJ)": 151.1, "ωB97M-V in C-PCM": 150.5}, "energy_without_thermal_terms_by_ωB97M-V_kJ_per_mol": 85.6, "centre": "Si2", "centre's_charge": 0.54, "centre's_neighbours": [{"atoms": "Si2–Si4", "group": "SiH₃, which leaves", "length_ang": 2.966, "bond_order": 0.35, "charge": -0.13}, {"atoms": "Si2–Si1", "group": "SiH₃", "length_ang": 2.334, "bond_order": 0.97, "charge": 0.35, "angle_from_the_leaving_atom": 80}, {"atoms": "Si2–Si3", "group": "SiH₃", "length_ang": 2.337, "bond_order": 0.97, "charge": 0.35, "angle_from_the_leaving_atom": 82}, {"atoms": "Si2–O6", "group": "OH", "length_ang": 1.723, "bond_order": 0.63, "charge": -0.83, "hydrogen_bonds_accepted": 2, "angle_from_the_leaving_atom": 82}, {"atoms": "Si2–H15", "group": "H", "length_ang": 1.519, "bond_order": 0.79, "charge": -0.22, "angle_from_the_leaving_atom": 173}]}, {"point": "intermediate 2", "what": "an intermediate with the bond broken and a new group on the centre", "molecules": "Si₃H₈O + SiH₃⁻ + H₃O⁺ + 5 H₂O", "free_energy_at_25_C_kJ_per_mol": {"ωB97M-V": 131.6, "PBE0-D3(BJ)": 125.1, "r²SCAN-D4": 119.5, "LC-ωPBE-D3(BJ)": 144.4, "ωB97M-V in C-PCM": 141.9}, "energy_without_thermal_terms_by_ωB97M-V_kJ_per_mol": 84.0, "centre": "Si2", "centre's_charge": 0.66, "centre's_neighbours": [{"atoms": "Si2–Si4", "group": "SiH₃, which leaves", "length_ang": 4.157, "bond_order": 0, "charge": -0.15}, {"atoms": "Si2–Si1", "group": "SiH₃", "length_ang": 2.349, "bond_order": 0.97, "charge": 0.36, "angle_from_the_leaving_atom": 132}, {"atoms": "Si2–Si3", "group": "SiH₃", "length_ang": 2.354, "bond_order": 0.97, "charge": 0.35, "angle_from_the_leaving_atom": 69}, {"atoms": "Si2–O11", "group": "OH", "length_ang": 1.676, "bond_order": 0.73, "charge": -0.87, "hydrogen_bonds_accepted": 2, "angle_from_the_leaving_atom": 43}, {"atoms": "Si2–H15", "group": "H", "length_ang": 1.491, "bond_order": 0.91, "charge": -0.15, "angle_from_the_leaving_atom": 117}]}, {"point": "saddle 4", "what": "Between the two ends of its descents, H24 moves from O6 to Si4, H25 moves from O5 to O6 and H28 moves from O8 to O5.", "unstable_mode_per_cm": "734i", "that_mode_mostly_changes": ["O6–H24", "Si4–H24"], "free_energy_at_25_C_kJ_per_mol": {"ωB97M-V": 126.6, "PBE0-D3(BJ)": 117.7, "r²SCAN-D4": 109.0, "LC-ωPBE-D3(BJ)": 135.4, "ωB97M-V in C-PCM": 135.5}, "energy_without_thermal_terms_by_ωB97M-V_kJ_per_mol": 89.5, "note": "By ωB97M-V, with the thermal terms, it lies under a neighbouring minimum, and so is no barrier from that side.", "centre": "Si2", "centre's_charge": 0.67, "centre's_neighbours": [{"atoms": "Si2–Si4", "group": "SiH₃, which leaves", "length_ang": 4.075, "bond_order": 0, "charge": -0.06}, {"atoms": "Si2–Si1", "group": "SiH₃", "length_ang": 2.357, "bond_order": 0.96, "charge": 0.33, "angle_from_the_leaving_atom": 69}, {"atoms": "Si2–Si3", "group": "SiH₃", "length_ang": 2.352, "bond_order": 0.97, "charge": 0.35, "angle_from_the_leaving_atom": 130}, {"atoms": "Si2–O6", "group": "OH", "length_ang": 1.659, "bond_order": 0.77, "charge": -0.91, "hydrogen_bonds_accepted": 2, "angle_from_the_leaving_atom": 43}, {"atoms": "Si2–H15", "group": "H", "length_ang": 1.493, "bond_order": 0.9, "charge": -0.16, "angle_from_the_leaving_atom": 120}], "other_changing_bonds": [{"atoms": "Si4–H24", "length_ang": 1.916, "bond_order": 0.45}, {"atoms": "O5–H28", "length_ang": 1.495, "bond_order": 0.21}, {"atoms": "O6–H24", "length_ang": 1.159, "bond_order": 0.47}, {"atoms": "O8–H28", "length_ang": 1.044, "bond_order": 0.62}]}, "the products' complex"], "barrier_at_25_C_kJ_per_mol": {"ωB97M-V": 140.3, "PBE0-D3(BJ)": 132.5, "r²SCAN-D4": 131.1, "LC-ωPBE-D3(BJ)": 151.1, "ωB97M-V in C-PCM": 150.5}}, "net_reaction": {"about": "That bond's reaction with the neutral reagent, between separate molecules in the continuum with no explicit water, each at 1 mol/L but for water, which is pure. Against eight measured equilibria, ωB97M-V's net reactions are 28 kJ/mol (109%) too favourable for the four in which HF replaces a borate's OH, and 6 (47%) off on average for the rest.", "smiles": "O + [SiH3][SiH]([SiH3])[SiH3] >> O[SiH]([SiH3])[SiH3] + [SiH4]", "free_energy_at_25_C_kJ_per_mol": {"ωB97M-V": -60.4, "PBE0-D3(BJ)": -39.5, "r²SCAN-D4": -52.9, "LC-ωPBE-D3(BJ)": -45.9, "CCSD(T)": -53.1, "ωB97M-V in C-PCM": -64.4}, "energy_without_thermal_terms_by_ωB97M-V_kJ_per_mol": -42.9}, "starts_in_the_search": 8898, "series": ["Si–SiH₃, with H or SiH₃ on the centre, in which what changes is the number of SiH₃ groups on the centre", "SiH–SiH₃, with SiH₃ or GeH₃ on the centre, in which what changes is the number of GeH₃ groups on the centre", "MH with three M′H₃ groups, one of which leaves, in which what changes is the elements M and M′", "SiH–SiH₃, with SiH₃ or OSiH₃ on the centre, in which what changes is the number of OSiH₃ groups on the centre", "SiH(SiH₃)₂–SiH₃ with each etchant"], "structures_ang": {"the separate cluster": ["Si -0.854 -2.035 -0.219", "Si -0.554 0.232 0.304", "Si -0.176 1.452 -1.663", "Si 1.281 0.477 1.745", "H 0.366 -2.557 -0.890", "H -1.093 -2.835 1.012", "H -2.010 -2.222 -1.136", "H -1.780 0.748 0.977", "H 1.048 0.942 -2.337", "H 0.017 2.896 -1.365", "H -1.322 1.314 -2.602", "H 1.491 1.907 2.096", "H 1.077 -0.292 3.001", "H 2.510 -0.028 1.078"], "the reactants' complex": ["Si 1.806 -2.556 -0.478", "Si 1.531 -0.275 -0.010", "Si 2.495 0.993 -1.731", "Si 2.616 0.216 2.011", "O -0.550 2.688 2.176", "O -2.144 -2.319 -0.905", "O -1.004 -0.934 -2.952", "O -2.715 -0.578 1.073", "O -1.057 0.163 3.143", "O -2.276 1.996 0.096", "O -1.136 1.716 -2.341", "H 1.089 -3.394 0.520", "H 1.288 -2.894 -1.831", "H 3.251 -2.906 -0.431", "H 0.085 0.040 0.105", "H 3.966 0.765 -1.739", "H 2.250 2.445 -1.532", "H 1.958 0.595 -3.059", "H 2.041 -0.578 3.131", "H 2.490 1.659 2.350", "H 4.061 -0.115 1.895", "H 0.381 2.798 1.932", "H -0.611 1.784 2.571", "H -1.592 -3.083 -0.680", "H -1.672 -1.853 -1.644", "H -1.026 0.035 -2.737", "H -0.072 -1.137 -3.120", "H -2.488 -1.249 0.375", "H -3.618 -0.790 1.356", "H -1.607 -0.202 2.409", "H -0.343 -0.478 3.274", "H -1.635 2.328 0.767", "H -2.494 1.088 0.410", "H -1.714 2.192 -2.956", "H -1.553 1.838 -1.446"], "saddle 1": ["Si 0.926 1.641 -0.058", "Si 1.894 -0.381 -0.734", "Si 2.584 -1.935 0.877", "Si 2.626 -0.647 -2.944", "O -1.348 -1.353 1.049", "O 0.150 -1.195 -1.041", "O -1.965 1.811 2.846", "O -1.318 0.156 -2.823", "O -3.116 0.298 0.984", "O -3.229 1.408 -1.391", "O -0.058 -0.209 3.195", "H 1.409 1.981 1.313", "H -0.559 1.747 -0.023", "H 1.410 2.736 -0.950", "H 3.298 0.345 -0.469", "H 1.671 -3.084 1.154", "H 3.904 -2.521 0.500", "H 2.794 -1.243 2.184", "H 3.958 -1.321 -2.969", "H 1.740 -1.420 -3.866", "H 2.825 0.690 -3.578", "H -0.751 -1.294 0.216", "H -4.072 1.231 -1.835", "H 0.223 -2.099 -1.387", "H -0.803 -1.037 1.810", "H -1.539 2.608 2.493", "H -1.226 1.187 3.029", "H -0.715 0.776 -3.258", "H -0.751 -0.349 -2.170", "H -2.767 0.976 1.635", "H -3.167 0.740 0.077", "H -2.270 -0.521 0.965", "H -2.535 0.965 -1.953", "H -0.107 -0.696 4.034", "H 0.882 0.010 3.087"], "intermediate 1": ["Si 3.433 0.857 0.536", "Si 1.452 -0.576 -0.128", "Si 2.620 -2.449 0.653", "Si 1.837 0.045 -2.353", "O -1.558 -1.822 1.770", "O -0.189 -1.476 -0.455", "O -1.141 2.327 1.703", "O -1.873 0.134 -1.717", "O -2.799 0.389 1.960", "O -4.107 0.452 -0.249", "O -0.999 2.619 -0.977", "H 4.814 0.604 -0.010", "H 3.660 0.873 2.026", "H 3.215 2.316 0.228", "H 0.668 0.291 0.800", "H 2.879 -2.335 2.119", "H 1.952 -3.770 0.449", "H 3.952 -2.533 -0.010", "H 3.257 -0.223 -2.723", "H 0.988 -0.628 -3.382", "H 1.621 1.511 -2.528", "H -1.011 -1.744 0.926", "H -3.360 0.280 -0.883", "H -0.100 -2.289 -0.978", "H -0.918 -1.970 2.484", "H -0.268 2.028 2.002", "H -1.041 2.461 0.720", "H -1.253 -0.520 -1.272", "H -1.885 -0.099 -2.657", "H -2.121 1.160 1.878", "H -3.374 0.411 1.107", "H -2.271 -0.504 1.927", "H -4.716 -0.296 -0.350", "H -0.092 2.741 -1.295", "H -1.275 1.733 -1.322"], "saddle 2": ["Si 2.483 1.384 -0.519", "Si 1.471 -0.549 0.313", "Si 2.993 -2.217 0.912", "Si 2.490 -1.477 -2.497", "O -1.988 -2.114 1.108", "O -0.001 -1.043 -0.414", "O -1.149 1.585 2.489", "O -1.526 1.067 -1.392", "O -3.103 0.051 1.907", "O -4.002 1.025 -0.292", "O -1.044 3.171 0.306", "H 3.857 1.092 -1.011", "H 2.599 2.463 0.510", "H 1.696 1.958 -1.644", "H 0.812 -0.131 1.610", "H 3.127 -2.363 2.395", "H 2.574 -3.548 0.394", "H 4.344 -1.907 0.378", "H 3.978 -1.759 -2.537", "H 1.995 -2.720 -3.224", "H 2.401 -0.487 -3.647", "H -1.233 -1.792 0.553", "H -3.165 1.024 -0.823", "H 0.201 -1.498 -1.256", "H -1.584 -2.639 1.817", "H -0.368 1.007 2.404", "H -1.069 2.216 1.722", "H -1.000 0.298 -1.067", "H -1.336 1.135 -2.340", "H -2.326 0.685 2.166", "H -3.521 0.433 1.049", "H -2.669 -0.841 1.636", "H -4.607 0.423 -0.752", "H -0.186 3.589 0.138", "H -1.144 2.480 -0.392"], "the products' complex": ["Si 3.227 -1.928 0.819", "Si 2.254 0.173 0.385", "Si 2.087 1.408 2.385", "Si 0.703 -2.062 -2.733", "O -1.065 -1.306 0.960", "O 0.765 0.007 -0.339", "O -1.894 0.707 2.641", "O -0.792 1.969 -1.294", "O -3.027 -1.726 -0.918", "O -3.002 0.655 -2.261", "O -1.447 2.985 1.174", "H 3.534 -2.669 -0.433", "H 2.304 -2.756 1.639", "H 4.493 -1.746 1.580", "H 3.101 0.925 -0.578", "H 3.431 1.575 3.002", "H 1.513 2.760 2.140", "H 1.210 0.705 3.360", "H 1.993 -1.335 -2.788", "H 0.674 -3.054 -3.841", "H -0.428 -1.123 -2.912", "H 0.061 -0.526 0.157", "H -2.222 1.169 -1.935", "H 0.578 -2.790 -1.450", "H -1.414 -0.617 1.578", "H -1.719 1.542 2.137", "H -1.264 0.726 3.378", "H -0.145 1.267 -1.018", "H -0.321 2.535 -1.923", "H -2.746 -2.407 -1.549", "H -1.791 -1.481 0.312", "H -3.032 -0.882 -1.436", "H -3.774 1.194 -2.031", "H -0.654 3.420 1.523", "H -1.192 2.687 0.267"], "saddle 3": ["Si 2.685 1.370 -1.148", "Si 1.291 -0.339 -0.381", "Si 2.462 -2.225 0.349", "Si 2.017 -1.432 -3.041", "O -2.130 -1.659 0.671", "O -0.301 -0.514 -1.015", "O -2.155 1.421 2.711", "O -1.743 1.819 -0.942", "O -3.621 0.679 0.758", "O -0.995 -0.857 3.026", "O -0.637 2.941 1.291", "H 3.946 0.820 -1.718", "H 3.069 2.352 -0.085", "H 2.012 2.158 -2.219", "H 0.745 0.238 0.914", "H 2.556 -2.317 1.840", "H 1.803 -3.481 -0.106", "H 3.853 -2.226 -0.179", "H 3.374 -2.099 -3.063", "H 1.192 -2.500 -3.738", "H 2.189 -0.456 -4.188", "H -2.348 -2.571 0.424", "H -0.049 -0.754 2.834", "H -0.275 -0.920 -1.901", "H -1.476 -1.340 0.000", "H -1.499 2.048 2.229", "H -1.646 0.552 2.910", "H -1.227 0.987 -1.080", "H -1.803 2.246 -1.810", "H -2.831 1.152 1.970", "H -3.135 1.154 0.044", "H -3.282 -0.244 0.688", "H -1.368 -1.279 2.211", "H 0.288 2.652 1.338", "H -0.959 2.625 0.408"], "intermediate 2": ["Si 2.270 0.011 3.483", "Si 0.064 0.286 2.724", "Si -0.714 2.451 3.221", "Si -1.483 2.124 -0.668", "O 0.063 -1.252 -3.572", "O 1.407 0.881 -2.583", "O 1.988 -0.496 -0.526", "O 1.172 -2.777 -1.403", "O -1.122 -2.310 -0.108", "O -2.410 -1.045 -2.267", "O 0.021 -0.004 1.074", "H 2.790 -1.342 3.145", "H 3.163 1.023 2.857", "H 2.326 0.182 4.960", "H -0.809 -0.703 3.419", "H -2.165 2.623 2.949", "H -0.493 2.688 4.676", "H 0.043 3.484 2.468", "H -2.625 1.621 -1.548", "H -0.625 2.709 -1.787", "H -2.128 3.408 -0.188", "H -0.842 -1.180 -3.193", "H 0.505 -1.910 -2.998", "H 0.873 0.174 -3.040", "H 0.760 1.565 -2.330", "H 1.786 -1.442 -0.856", "H 1.795 0.124 -1.340", "H 0.307 -2.770 -0.902", "H 1.614 -3.615 -1.200", "H -0.780 -1.535 0.389", "H -1.655 -1.912 -0.832", "H -3.231 -1.374 -2.667", "H -2.598 -0.120 -2.016", "H -0.525 0.726 0.501", "H 1.257 -0.292 0.157"], "saddle 4": ["Si -0.011 -3.657 1.309", "Si 0.011 -2.589 -0.792", "Si 1.665 -3.575 -2.142", "Si 0.392 0.106 2.241", "O -1.499 0.920 -1.393", "O 0.292 -0.961 -0.641", "O 2.008 2.528 -0.134", "O -0.293 3.127 -1.081", "O -1.824 3.945 0.832", "O 2.507 0.281 -1.569", "O -2.861 1.396 1.014", "H -1.056 -3.125 2.225", "H 1.306 -3.557 1.992", "H -0.297 -5.104 1.092", "H -1.318 -2.825 -1.431", "H 1.730 -2.934 -3.484", "H 1.386 -5.025 -2.335", "H 3.004 -3.443 -1.506", "H 0.951 -0.693 3.396", "H -0.949 0.507 2.837", "H 1.141 1.414 2.437", "H -2.084 0.972 -0.604", "H 2.401 0.444 -2.518", "H 0.348 -0.577 0.451", "H -0.855 0.194 -1.178", "H 2.258 1.721 -0.662", "H 1.854 2.196 0.768", "H -0.752 2.209 -1.272", "H 0.638 2.917 -0.686", "H -2.484 4.605 0.567", "H -0.859 3.542 -0.339", "H -2.325 3.104 0.964", "H 1.691 -0.214 -1.298", "H -3.785 1.188 1.225", "H -2.332 0.965 1.712"]}, "run_times": ["search by a learned potential (OrbMol-v2) plus a model of solvation (35 atoms): 939 s on 32 vCPUs (AMD EPYC).", "convergence of saddles, with the descents to their ends, by B3LYP-D4 in C-PCM water, in PySCF, 4 runs (35 atoms): 1,072 to 2,284 s each on 16 vCPUs (AMD EPYC).", "relaxation of the lowest candidates by B3LYP-D4 in C-PCM water, in PySCF, 5 runs (35 atoms): 125 to 697 s each on 16 vCPUs (AMD EPYC, Intel Xeon).", "vibrations by B3LYP-D4 in C-PCM water, in PySCF, 8 runs (35 atoms): 906 to 1,503 s each on 32 vCPUs (AMD EPYC, Intel Xeon).", "def2-TZVPD single points in PySCF, in four functionals in SMD water, and in ωB97M-V also in C-PCM and a vacuum, 9 runs (35 atoms): 703 to 1,211 s each on 8 vCPUs (AMD EPYC, Intel Xeon).", "search by a learned potential (OrbMol-v2) plus a model of solvation, 3 runs (12 to 21 atoms): 17 to 900 s each on 16 vCPUs (AMD EPYC).", "relaxation of the lowest candidates by B3LYP-D4 in C-PCM water, in PySCF, 5 runs (3 to 21 atoms): 15 to 242 s each on 4 vCPUs (AMD EPYC).", "vibrations by B3LYP-D4 in C-PCM water, in PySCF, 2 runs (14 to 21 atoms): 98 to 243 s each on 16 vCPUs (AMD EPYC).", "search by a learned potential (OrbMol-v2) plus a model of solvation, 2 runs (3 to 5 atoms): 10 to 16 s each on 4 vCPUs (AMD EPYC).", "vibrations by B3LYP-D4 in C-PCM water, in PySCF, 3 runs (3 to 12 atoms): 7 to 205 s each on 4 vCPUs (AMD EPYC).", "def2-TZVPD single points in PySCF, in four functionals in SMD water, and in ωB97M-V also in C-PCM and a vacuum, 5 runs (3 to 21 atoms): 18 to 243 s each on 4 vCPUs (AMD EPYC)."]}